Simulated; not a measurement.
{"formula": "Mg4NiIrIn2", "space_group": "P-6m2", "property": "optical response and colour of a metal", "method": {"name": "r²SCAN", "program": "dft", "known_error": "In our tests on 21 metals, its reflectance near 633 nm missed the measured one by 4 percentage points in the median, but by 19 to 28 in copper, TiN and AuAl₂, and in an earlier test by 38 in VN."}, "notes": ["The spectrum is that of independent particles, without local fields or spin–orbit coupling. The free electrons' damping isn't calculated, but taken as 0.1 eV. The transitions between bands are smeared by 0.1 eV, and their lifetimes, which would smooth peaks and dips, are left out.", "A reflectance is a flat surface's at normal incidence, and the colour is that of its mirror reflection in daylight. They and ε are means over polarisations. The film is free-standing and has that mean ε, and the sunlight is AM1.5G. The sphere is far smaller than the wavelength, and a value for a range is a mean over photon energy.", "The lowest plasmon is taken as the first energy at which ε₁ rises through zero with an ε₂ under 2, or under 5 if that zero is sharp. The strongest peak of energy loss can lie far higher. Over 8 eV ε₁ often grazes zero, so the plasmon can be many eV wide, and another zero could have counted. Its energy hasn't been tested against measurement."], "structure": {"cell": {"a": 4.565, "c": 8.376}, "sites": [["Mg", "2g", 0, 0, 0.3284], ["Mg", "2h", "1/3", "2/3", 0.1739], ["Ni", "1a", 0, 0, 0], ["Ir", "1d", "1/3", "2/3", 0.5], ["In", "1e", "2/3", "1/3", 0], ["In", "1f", "2/3", "1/3", 0.5]], "relaxed_in": "r²SCAN", "starting_structure": "a calculated one from the Open Quantum Materials Database"}, "values": {"unscreened_plasma_energy_of_free_electrons_eV": 5.27, "least_unscreened_plasma_energy_over_polarisations_eV": 4.07, "polarisation_of_plasmon_and_onset": "across c", "lowest_plasmon_eV": 12.88, "interband_onset_eV": null, "reflectance_percent": {"450 nm": 52, "550 nm": 55, "633 nm": 59, "650 nm": 61}, "permittivity_at_633_nm": {"ε1": -6.4, "ε2": 17}, "interband_ε2": {"0.5 eV": 45, "0.75 eV": 31, "1 eV": 18, "1.25 eV": 13, "1.5 eV": 19, "2 eV": 16, "3 eV": 11, "5 eV": 5.8}, "plasmonic_quality_−ε1/ε2_at_633_nm": 0.39, "colour_CIELAB": {"L*": 79, "a*": 2, "b*": 3, "C*": 4}, "sunlight_absorbed_by_an_opaque_piece_percent": 38, "daylight_through_a_10_nm_film_percent": 29, "width_of_hyperbolic_range_eV": 0.0, "absorption_of_a_small_sphere_in_water_um2_per_um3": {"400 to 700 nm": 19, "700 to 1350 nm": 6.4}, "mean_interband_ε2_from_800_to_2500_nm": 23}, "ground_state": {"method": "r²SCAN", "program": "dft", "energy_above_hull_meV_per_atom": 18, "magnetic_order": "none"}, "notes_on_the_results": {"notes": ["The free electrons' plasma energy is 5.27 eV (5.8 across c and 4.1 along c). The plasmon is given for light polarised across c, where the crystal conducts best. With the transitions between bands, the lowest plasmon lies at 12.88 eV, where that polarisation's ε₁ rises through zero and ε₂, with the free electrons' part, is 0.50.", "Up to 8 eV, the mean ε₂ of the transitions between bands has a local peak of 23 at 1.7 eV. For light polarised across c, the ε₂ of the transitions between bands is already over 1 at 0.3 eV, the lowest energy that is looked at, so no onset is given. A clear window, in which it stays under 1 just above the plasmon, is looked for only where the plasmon lies under 5 eV.", "At 633 nm, depending on the polarisation, it reflects 58% across c and 61% along c, a contrast of 3 points.", "The absorption of a small sphere of it in water has no strong, clear peak between 0.5 and 5 eV, but rises to 90 μm² per μm³ by 5 eV. The sphere's plasmon needs ε₁ near −3.5 and a small ε₂.", "From 2.79 eV to 3.35 eV, ε₁ is negative for one polarisation and positive for another, and that is the widest of several such stretches. But to count as hyperbolic it has to be larger in size than ε₂ in both, and no such range is 0.05 eV wide. Within that stretch it comes nearest at 2.96 eV, where ε is −5.8 + 12i across c and 2.2 + 9.0i along c."]}, "run_times": {"this_property": ["r²SCAN single point with independent-particle optics (8 atoms, 600 k-points, 107 bands, k·p interpolation between the k-points): 82 s on 4 vCPUs (AMD EPYC)."]}}